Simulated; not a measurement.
{"formula": "SrYAuTe3", "space_group": "Pnma", "property": "orbital make-up of the electronic states", "method": {"name": "r²SCAN+rVV10, with Löwdin's projections of the states", "program": "our DFT code", "known_error": "In our tests on 61 crystals, our DFT code and VASP agreed within 0.05 eV on a centre and 1 point on a share nine times in ten, but another choice of orbitals often changes a share by 10 to 60% of itself, and typically moves a centre by 0.1 eV, or by 0.3 for an early metal's d and 0.7 for a metal's p."}, "notes": ["Our DFT code projects the states on free atoms' orbitals, made orthogonal by Löwdin's method, and our own script averages over energy, so counts and shares are approximate.", "A shell's centre is the mean energy of the middle 80% of its filled states, over all its element's atoms, and its marks are the means around their 10% and 90% points. Its count includes its share of the bonds, so a formally empty shell has one too.", "Energies are from the valence-band top, and states are counted down to −12 eV, or −17 for Y 4d, Te 5s and Te 5p. A shell may have gaps between its marks, so its centre is a mean and needn't be a level. Weight in a distant band can pull a mark far out, and the centre too.", "The shares of the highest filled and the lowest empty state are means over any states that are degenerate with them. Those within 0.3 eV can differ, since a flatter band nearby can outweigh that state.", "The rest of the states lies in shells that aren't named, such as most elements' outer s, or in no orbital, as between the atoms. Most metals' empty p shells aren't projected on, so their neighbours' counts and shares take in part of that weight.", "The empty d shell of Sr is projected on for the shares, and not for the counts.", "The d shells of Sr and Y are wide enough to take in part of the neighbours' states, so their weight in the filled states can be too high.", "These states are calculated without spin–orbit coupling, which would split Au 5d and Te 5p.", "The remaining notes are on the crystal's structure and ground state.", "Without spin–orbit coupling, a narrow gap in r²SCAN+rVV10 of a compound of Sb, Te, Hg or Tl can be too wide as well as too narrow.", "With spin–orbit coupling a gap in r²SCAN+rVV10 is usually too narrow, so it needn't be nearer the real one than the gap without."], "caution": "The crystal's structure or ground state is in some doubt; see the notes after the results.", "values": {"filled_shells": {"Y 4d": {"electrons_per_atom": 1.9, "centre_eV": null, "lower_mark_eV": null, "upper_mark_eV": -1.3}, "Au 5d": {"electrons_per_atom": 9.8, "centre_eV": -4.43, "lower_mark_eV": -5.2, "upper_mark_eV": -2.1}, "Te 5s": {"electrons_per_atom": 1.8, "centre_eV": -11.32, "lower_mark_eV": -11.8, "upper_mark_eV": -8.8}, "Te 5p": {"electrons_per_atom": 4.8, "centre_eV": -2.74, "lower_mark_eV": -5.0, "upper_mark_eV": -1.1}}, "shares_within_0.3_eV_of_the_valence_band_top_percent": {"Te 5p": 77, "Au 5d": 14, "Sr 4d": 4, "Y 4d": 3, "the rest": 2}, "shares_within_0.3_eV_of_the_conduction_band_bottom_percent": {"Y 4d": 61, "Sr 4d": 20, "Te 5p": 8, "Au 5d": 2, "Te 5s": 1, "the rest": 8}, "shares_of_the_highest_filled_state_percent": {"Te 5p": 83, "Au 5d": 13, "Sr 4d": 2, "the rest": 1}, "shares_of_the_lowest_empty_state_percent": {"Y 4d": 62, "Sr 4d": 22, "Te 5p": 5, "Au 5d": 4, "Te 5s": 1, "the rest": 7}}, "structure": {"cell": {"a": 11.435, "b": 4.348, "c": 14.597}, "sites": [["Sr", "4c", 0.2235, 0.25, 0.013], ["Y", "4c", 0.4701, 0.25, 0.2454], ["Au", "4c", 0.2519, 0.25, 0.7191], ["Te", "4c", 0.0736, 0.25, 0.5984], ["Te", "4c", 0.2238, 0.25, 0.3382], ["Te", "4c", 0.4614, 0.25, 0.6133]], "relaxed_in": "r²SCAN+rVV10", "starting_structure": "a calculated one from the Open Quantum Materials Database"}, "ground_state": {"method": "r²SCAN+rVV10", "program": "our DFT code", "energy_above_hull_meV_per_atom": 11, "magnetic_order": "none"}, "notes_on_the_results": {"notes": ["Part of Y 4d lies far down, among the s bands, which pull its lower mark down to −9.3 eV, and can pull its centre too, which comes out at −3.19 eV, so neither is given as a value.", "The remaining notes are on the crystal's structure and ground state.", "The ground state's band edges weren't searched for again with spin–orbit coupling, so its gap with that may be too wide."]}, "run_times": {"this_property": ["Our DFT code, r²SCAN+rVV10 single point with density of states, 2 runs (24 atoms, 63 k-points, 260-point k-mesh for the density of states): 49 to 96 s each on 16 vCPUs.", "Of these, the runs added for the analysis of the shells (methods run: r²SCAN+rVV10) used 26 vCPU-minutes.", "Of these, the runs added for the analysis of the band edges (methods run: r²SCAN+rVV10) used 13 vCPU-minutes.", "A calculation may also rest on runs that weren't added for it."]}}